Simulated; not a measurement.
{"formula": "La4IrSb", "space_group": "P2_1/m", "property": "Mössbauer parameters", "of": {"nucleus": "121Sb"}, "method": {"name": "r²SCAN", "program": "dft", "known_error": "These runs use the DFT code's usual PAW data, as the ground state did."}, "notes": ["The parameters are for atoms at rest. Velocities are for the γ ray of 37.13 keV. The coupling is eQVzz, for the ground level's tabulated quadrupole moment Q of −543 mb (Stone, IAEA, INDC(NDS)-0833, 2021).", "The hyperfine field rests on the calculated magnetic order, leaves out its orbital and dipolar parts, and isn't given as a value. At Sb in Pd₂MnSb it was 15% too large (Phys. Rev. C 13, OSTI 7362589).", "Spin–orbit coupling is left out, which can move the gradients at and beside Ir and Sb. In our tests it moved some heavy elements' by next to nothing, and Bi's in Bi₂Se₃ by over half.", "The gradients are those of the magnetic state, whose order, uneven filling of the orbitals or slight distortion can give a site a gradient or an asymmetry that the structure's symmetry forbids."], "caution": "The crystal's structure or ground state is in some doubt; see the notes after the results.", "values": {"sites": {"Sb": {"isomer_shift_mm_per_s": 1.07, "quadrupole_coupling_mm_per_s": 3.27, "Vzz_1e21_V_per_m2": -7.46, "asymmetry": 0.24, "Vzz_axis": "at 32° to its shortest bond (to La)", "contact_hyperfine_field_T": null}}}, "structure": {"cell": {"a": 6.682, "b": 7.095, "c": 8.312, "beta": 93.38}, "sites": [["La", "2e", 0.0879, 0.25, 0.0738], ["La", "2e", 0.8512, 0.25, 0.6235], ["La", "4f", 0.4017, 0.5062, 0.7833], ["Ir", "2e", 0.6859, 0.25, 0.9322], ["Sb", "2e", 0.2932, 0.25, 0.449]], "relaxed_in": "r²SCAN", "starting_structure": "a calculated one from the Alexandria database"}, "ground_state": {"method": "r²SCAN", "program": "dft", "energy_above_hull_meV_per_atom": 90, "magnetic_order": "antiferromagnetic"}, "notes_on_the_results": {"notes": ["At Sb the calculation gives a contact hyperfine field of size 4.6 T.", "The isomer shift is against InSb, from the density at the nucleus by a straight line that is fitted to the measured shifts of 16 sites. How well it ranks similar crystals hasn't been tested.", "The remaining notes are on the crystal's structure and ground state.", "DFT often gives a metal weak moments that the real one lacks, so this one's may not be real."]}, "run_times": {"this_property": ["r²SCAN single point with electric field gradients (12 atoms, 480 k-points, spin-polarised): 11 min on 16 vCPUs (Intel Xeon).", "r²SCAN single point with electric field gradients on a coarser k-mesh as a check (12 atoms, 240 k-points, spin-polarised): 3.6 min on 16 vCPUs (Intel Xeon).", "Together these used 4.0 vCPU-hours."]}}